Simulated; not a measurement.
{"formula": "Pd6BiSb", "space_group": "P4/mmm", "property": "band gap", "method": {"name": "HSE06, without phonons or spin–orbit coupling", "program": "dft", "known_error": "In our tests HSE06 closed several narrow gaps, of up to 0.3 eV, and an optical one of 0.75 eV. A zero can also be false where the real crystal has a lower symmetry."}, "values": {"band_gap_eV": 0.0, "band_gap_with_spin_orbit_eV": null}, "structure": {"cell": {"a": 5.764, "c": 4.042}, "sites": [["Pd", "2e", 0, 0.5, 0.5], ["Pd", "4j", 0.2561, 0.2561, 0], ["Bi", "1b", 0, 0, 0.5], ["Sb", "1d", 0.5, 0.5, 0.5]], "relaxed_in": "r²SCAN", "starting_structure": "a calculated one from the Alexandria database"}, "ground_state": {"method": "r²SCAN", "program": "dft", "energy_above_hull_meV_per_atom": 55, "band_gap_eV": 0.0, "band_gap_with_spin_orbit_eV": 0.0, "magnetic_order": "none"}, "notes_on_the_results": {"notes": ["HSE06 with spin–orbit coupling wasn't run, since so plain a metal would have no gap with it either."]}, "run_times": {"this_property": ["HSE06 single point with band energies (8 atoms, 175 k-points, bands at 8 k-points): 39 s on 16 vCPUs (AMD EPYC)."]}}